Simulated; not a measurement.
{"formula": "ScSbSe3", "space_group": "R3m", "property": "point defect", "of": {"defect": "Sb on Sc's site"}, "method": {"name": "HSE06 supercell at one k-point, with the atoms held where r²SCAN+rVV10 left them after a search in PBEsol, and corrected for its size", "program": "VASP 6.6.1, with our DFT code for the band gap and the permittivities, and pydefect 0.10.1 for the correction"}, "notes": ["Charges from +2 to 0 were calculated, in a supercell of 50 atoms whose images lie 10.4 Å apart. There, at one mean-value k-point, away from Γ, VASP relaxed ten defect structures with PBEsol, and then, with r²SCAN+rVV10, the best at each charge that the defect held. A relaxation stops, often at its first step in the second functional, once it is predicted to gain under 4 meV more in the first or 8 meV in the second, and that gain is counted. One that runs out of steps may have up to 50 meV left. The size correction (after Kumagai and Oba) uses a static permittivity of 12 to 53 by axis.", "Only the nearest neighbours are listed, so longer bonds may be left out.", "The remaining notes are on the crystal's structure and ground state.", "Without spin–orbit coupling, a narrow gap in r²SCAN+rVV10 of a compound of Sb, Te, Hg or Tl can be too wide as well as too narrow.", "With spin–orbit coupling a gap in r²SCAN+rVV10 is usually too narrow, so it needn't be nearer the real one than the gap without."], "caution": "Some of these results are doubtful; see the notes after them.", "structure": {"cell": {"a": 3.935, "c": 28.501}, "sites": [["Sc", "3a", 0, 0, 0], ["Sb", "3a", 0, 0, 0.2031], ["Se", "3a", 0, 0, 0.38], ["Se", "3a", 0, 0, 0.6077], ["Se", "3a", 0, 0, 0.8157]], "relaxed_in": "r²SCAN+rVV10", "starting_structure": "a calculated one, made by putting other elements into a structure from the Materials Project or the Crystallography Open Database and relaxing it with the learned potential PET-OMat"}, "values": {"host_band_gap_eV": 1.24, "stable_charges": [0], "further_charges_may_be_stable": true, "transition_levels": []}, "ground_state": {"method": "r²SCAN+rVV10", "program": "our DFT code", "energy_above_hull_meV_per_atom": 41, "magnetic_order": "none"}, "notes_on_the_results": {"notes": ["VASP then ran HSE06 on one of the defect's structures and on the perfect cell, with the atoms held. Those are the states that were stable in r²SCAN or might become so, and the hybrid hasn't tested any other charge. The valence-band top is the perfect cell's highest level, moved by r²SCAN's step from its k-point to the true top, and the gap of 1.2 eV is HSE06's by our DFT code. These values leave out spin–orbit coupling, which narrows the ground state's gap by 0.26 eV.", "The defect is neutral at every Fermi level, with no level found in the gap. No positive state was found to be stable in the gap. No negative state was found to be stable in the gap.", "Counting from the valence-band top, the study from r²SCAN+rVV10's energies, in the same gap, has no level in the gap.", "At a charge of 0, it has 6 Se at 2.66 to 3.05 Å, where Sc had 6 Se at 2.63 to 2.83 Å.", "No run was made at a negative charge, since the search stops where PBEsol shows no level of the defect's own for more electrons, so such a state isn't ruled out.", "The remaining notes are on the crystal's structure and ground state.", "Another structure of this formula, one from Alexandria in space group P2_1/m, lies 14 meV per atom below the crystal."], "on_the_method": {"known_error": "This sort of defect wasn't checked systematically, but donors' levels deeper than 0.1 eV were 0.3 eV from measured ones on average, and anion vacancies' 0.5 eV."}}, "run_times": {"this_property": ["Our DFT code, r²SCAN single point, 2 runs (5 atoms): 6 s (100 k-points) and 7 s (392 k-points) on 4 vCPUs (AMD EPYC).", "Our DFT code, r²SCAN single point with band energies, 4 runs (5 atoms, 100 k-points): from 7 s (bands at 60 k-points) to 9 s (bands at 19 k-points) on 4 vCPUs (AMD EPYC), summing to 31 s.", "Our DFT code, HSE06 single point with band energies (5 atoms, 121 k-points, bands at 3 k-points): 56 s on 16 vCPUs (AMD EPYC).", "Our DFT code, r²SCAN single point with band energies (5 atoms, 169 k-points, bands at 4 k-points): 7 s on 4 vCPUs (AMD EPYC).", "Our DFT code, r²SCAN DFPT Γ-point phonons, permittivity and Born charges with their ground state (5 atoms, 242 k-points, further k-points of its own for the field's response): 38 s on 16 vCPUs (AMD EPYC).", "pydefect, finite-size charge corrections, 5 runs: 2 s each on 4 vCPUs (Intel Xeon), summing to 10 s.", "Its runs, timed or not, include those on the perfect crystal, and the semilocal search for the defect's structures."]}}